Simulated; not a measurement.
{"material": "HfO2, as a (001) film at +3% biaxial strain", "wanted": "its permittivity, stiffness and piezoelectric constants", "series": ["Fluorite oxides, in a cell of 32 formula units, as a (001) film at +3% strain: the host changes", "HfO2, in a cell of 32 formula units, as a (001) film: the strain changes", "HfO2, in a cell of 32 formula units, as a film at +3% strain: the film's plane changes"], "method": "Plane-wave PAW DFT in our DFT code, at 0 K, in a neutral periodic cell of 32 formula units, Hf32O64, with a smooth cutoff centred at 570 eV (510 in HSE06). Structures were searched with the learned potential PET-MAD, and relaxed on the forces of r²SCAN+rVV10. The film is a bulk cell with no surfaces, whose plane is held at this strain from the same composition's stress-free polar phase (positive is tensile). It can stretch and shear out of that plane. The other phases are clamped to that plane, each in the lowest of the orientations that fit it best. One that wasn't found may last in an orientation that fits less well. Values in r²SCAN, PBEsol and LDA are each relaxed again in that functional, on its own lattice. Gaps are between the last filled and the first empty level on four k-points that include Γ, after a search for lower electronic states, and HSE06's are on the r²SCAN+rVV10 structures. Optical permittivities and Born charges are by perturbation theory, on k-points that our DFT code refines. The ions' harmonic response, the stiffness and the Berry phases are by finite differences on the k-point (¼, ¼, ¼).", "definitions": "Permittivities are relative and at fixed strain, stiffnesses are at fixed field, and piezoelectric constants are the proper ones. All are those of one domain, with no part from moving walls, hopping defects or a change of phase. Axes 1, 2 and 3 are x, y and z, which lie along or near each cell's a, b and c. In the polar phase a is the long axis, and c points along the polarisation as counted from the fluorite structure. The tetragonal phase has a cell like the fluorite's, and its fourfold axis is that of its largest shift, which is usually a. d33f is along the normal of the film, with the plane across it clamped. A mean is a third of the trace. Stiffnesses are the slopes of the stress in the strained state, and C13 is that of σ3. The effective polar frequency is that at which one vibration with all the Born charges' strength would give the ions' part of the permittivity. The shifts are means along axis 3, for a field or a strain along it, and linearity is tested only there. Coordinations are Hoppe's effective ones.", "known_errors": ["Mean errors of r²SCAN+rVV10 against measurements at room temperature, with marks that were set beforehand: monoclinic and polar fluorites' static permittivity, 17% on 4 values (mark 25%); bulk yttria-stabilised zirconia's static permittivity, 21% on 4 values (mark 20%) and 44% on 1 change with doping, which misses; doped tetragonal and cubic films' static permittivity, 41% on 6 values (mark 25%), which misses; yttria-stabilised zirconia's optical permittivity, 9% on 1 value (mark 10%).", "For HfO2 and its alloys alone, the sizes were off by these amounts: static permittivity −31 to +145% (8 values).", "For ZrO2 and its alloys alone, the sizes were off by these amounts: static permittivity −11 to +27% (6 values); optical permittivity +9% (1 value).", "Laboratories differ by up to about half on these permittivities. Stiffnesses, piezoelectric constants, strained films and uncompensated vacancies weren't checked against measurements.", "Against denser k-meshes, in one or two doped cells, the semilocal permittivities, stiffnesses and e33 moved by 0.2% at most, and the shears' e by under 2%, but the one k-point splits tetragonal HfO2's two equal principal values by up to 6%.", "In 16 polar cells VASP, along our DFT code's patterns of shifts, differed on average by 2.9% in the ions' part of ε33, 3.7% in e33 and 0.6% in C33.", "In 3 doped hafnias, the standard deviation between two or three quasi-random arrangements was 0 to 2% in the monoclinic phase's mean static permittivity, 1 to 5% in the polar one's, 18 to 39% in the tetragonal one's and 7 to 43% in e33.", "In 5 doped zirconias, the standard deviation between two or three quasi-random arrangements was 0 to 1% in the monoclinic phase's mean static permittivity, 1 to 10% in the polar one's, 2 to 7% in the tetragonal one's and 3 to 32% in e33."], "doubts": ["Some of these results are doubtful; see the notes after them."], "phases": {"polar orthorhombic (Pca2₁)": {"mean_static_permittivity": {"r²SCAN+rVV10": 24.9, "r²SCAN": 26.5, "PBEsol": 26.7, "LDA": 24.6}, "static_permittivity_normal_to_the_film": {"r²SCAN+rVV10": 24.8, "r²SCAN": 26.8, "PBEsol": 26.0, "LDA": 23.7}, "static_permittivity_11_22_33": {"r²SCAN+rVV10": [20.3, 29.7, 24.8], "r²SCAN": [20.4, 32.2, 26.8], "PBEsol": [21.8, 32.2, 26.0], "LDA": [21.1, 29.1, 23.7]}, "mean_optical_permittivity": {"r²SCAN+rVV10": 4.71, "r²SCAN": 4.68, "PBEsol": 5.12, "LDA": 5.15}, "e33_C_per_m2": {"r²SCAN+rVV10": -2.46, "r²SCAN": -2.7, "PBEsol": -2.41, "LDA": -2.35}, "e31_C_per_m2": {"r²SCAN+rVV10": -3.98, "r²SCAN": -5.03, "PBEsol": -3.92, "LDA": -3.04}, "e32_C_per_m2": {"r²SCAN+rVV10": -2.14, "r²SCAN": -2.48, "PBEsol": -2.13, "LDA": -1.87}, "e15_C_per_m2": {"r²SCAN+rVV10": -0.8, "r²SCAN": -1.0, "PBEsol": -0.81, "LDA": -0.63}, "e24_C_per_m2": {"r²SCAN+rVV10": 0.28, "r²SCAN": 0.13, "PBEsol": 0.32, "LDA": 0.44}, "d33f_pm_per_V": {"r²SCAN+rVV10": -7.05, "r²SCAN": -7.92, "PBEsol": -7.22, "LDA": -6.77}, "C11_C22_C33_GPa": {"r²SCAN+rVV10": [168, 366, 350], "r²SCAN": [74, 352, 341], "PBEsol": [166, 349, 334], "LDA": [255, 375, 347]}, "C23_C13_C12_GPa": {"r²SCAN+rVV10": [100, 40, 32], "r²SCAN": [91, 6, -3], "PBEsol": [98, 45, 34], "LDA": [109, 75, 70]}, "C44_C55_C66_GPa": {"r²SCAN+rVV10": [90, 61, 101], "r²SCAN": [87, 39, 89], "PBEsol": [83, 56, 95], "LDA": [90, 75, 111]}, "gap_eV": {"r²SCAN+rVV10": 5.01, "r²SCAN": 5.06, "PBEsol": 4.43, "LDA": 4.37, "HSE06": 6.18}, "lattice_constants_A": {"r²SCAN+rVV10": [5.388, 5.169, 4.965], "r²SCAN": [5.404, 5.181, 4.986], "PBEsol": [5.385, 5.168, 4.959], "LDA": [5.338, 5.127, 4.907]}, "what_explains_them_in_r²SCAN+rVV10": {"volume_per_cation_site_A3": 34.57, "density_g_per_cm3": 10.112, "by_element": {"Hf": {"coordination": 6.5, "bond_A": 2.146, "bader_charge_e": 2.74, "mean_born_charge_e": 5.2, "shift_against_O_pm_per_MV_per_cm": 0.85, "shift_against_O_pm_per_percent_of_strain": -1.58}, "O": {"coordination": 3.3, "bond_A": 2.147, "bader_charge_e": -1.37, "mean_born_charge_e": -2.6}}, "mean_stress_in_the_plane_GPa": 12.2, "anions'_mean_polar_shift_A": 0.248, "effective_polar_frequency_per_cm": 273, "ions'_part_of_the_permittivity_33": {"linear": 20.2, "between fields of ±1 MV/cm": 20.2}, "with_the_ions_clamped": {"e33_C_per_m2": 0.55, "C33_GPa": 425}, "ions'_part_of_e33_C_per_m2": {"linear": -3.01, "between strains of ±0.5%": -3.02}}}, "tetragonal (P4₂/nmc)": {"not_found": "It relaxed to a structure nearer to the polar phase. It ended 0.06 Å rms from the pure polar phase, with 0 atoms over 0.7 Å from its sites, and 12% of the way to the Pbcn phase."}, "monoclinic (P2₁/c)": {"orientation": "It has its long axis (when stress-free) in the film's plane and its twofold axis in the film's plane.", "mean_static_permittivity": {"r²SCAN+rVV10": 17.7, "r²SCAN": 18.1, "PBEsol": 18.6, "LDA": 17.8}, "static_permittivity_normal_to_the_film": {"r²SCAN+rVV10": 19.7, "r²SCAN": 20.1, "PBEsol": 20.8, "LDA": 19.9}, "static_permittivity's_principal_values": {"r²SCAN+rVV10": [15.0, 18.3, 19.8], "r²SCAN": [15.4, 18.8, 20.2], "PBEsol": [15.8, 19.2, 20.9], "LDA": [15.0, 18.3, 20.0]}, "mean_optical_permittivity": {"r²SCAN+rVV10": 4.56, "r²SCAN": 4.53, "PBEsol": 4.93, "LDA": 4.96}, "gap_eV": {"r²SCAN+rVV10": 4.58, "r²SCAN": 4.62, "PBEsol": 3.99, "LDA": 3.93, "HSE06": 5.7}, "lattice_constants_A": {"r²SCAN+rVV10": [5.388, 5.169, 5.074], "r²SCAN": [5.404, 5.181, 5.089], "PBEsol": [5.385, 5.168, 5.075], "LDA": [5.338, 5.127, 5.03]}, "what_explains_them_in_r²SCAN+rVV10": {"angles_deg": [90.0, 99.6, 90.0], "volume_per_cation_site_A3": 34.84, "density_g_per_cm3": 10.034, "by_element": {"Hf": {"coordination": 6.7, "bond_A": 2.131, "bader_charge_e": 2.72, "mean_born_charge_e": 5.13, "shift_against_O_pm_per_MV_per_cm": 0.58}, "O": {"coordination": 3.4, "bond_A": 2.133, "bader_charge_e": -1.36, "mean_born_charge_e": -2.56}}, "mean_stress_in_the_plane_GPa": 4.1, "effective_polar_frequency_per_cm": 338, "ions'_part_of_the_permittivity_33": {"linear": 15.0, "between fields of ±1 MV/cm": 15.1}}}}, "changes": {"from": "HfO2, as a (001) film at 0% biaxial strain", "the polar phase's static permittivity normal to the film": {"r²SCAN+rVV10": 3.5, "r²SCAN": 4.8, "PBEsol": 3.8, "LDA": 2.8, "methods_agree_on_the_sign": "yes"}, "the polar phase's e33, in C/m²": {"r²SCAN+rVV10": -1.06, "r²SCAN": -1.42, "PBEsol": -1.07, "LDA": -0.88, "methods_agree_on_the_sign": "yes"}, "the polar phase's d33 with its plane clamped, in pm/V": {"r²SCAN+rVV10": -3.63, "r²SCAN": -4.81, "PBEsol": -3.8, "LDA": -3.13, "methods_agree_on_the_sign": "yes"}}, "r²SCAN+rVV10_structure_of_the_polar_phase": {"cell_A": [[10.776, 0.0, 0.0], [0.0, 10.338, 0.0], [-0.005, -0.003, 9.929]], "fractional_positions": {"Hf": "0.9841 0.9930 0.0001; 0.9841 0.9930 0.5001; 0.0159 0.7569 0.7501; 0.0159 0.7569 0.2501; 0.9841 0.4930 0.0001; 0.9841 0.4930 0.5001; 0.0159 0.2569 0.7501; 0.0159 0.2569 0.2501; 0.7660 0.9931 0.7501; 0.7660 0.9931 0.2501; 0.7340 0.7570 0.0001; 0.7340 0.7570 0.5001; 0.7660 0.4931 0.7501; 0.7660 0.4931 0.2501; 0.7340 0.2570 0.0001; 0.7340 0.2570 0.5001; 0.4841 0.9930 0.0001; 0.4841 0.9930 0.5001; 0.5159 0.7569 0.7501; 0.5159 0.7569 0.2501; 0.4841 0.4930 0.0001; 0.4841 0.4930 0.5001; 0.5159 0.2569 0.7501; 0.5159 0.2569 0.2501; 0.2660 0.9931 0.7501; 0.2660 0.9931 0.2501; 0.2340 0.7570 0.0001; 0.2340 0.7570 0.5001; 0.2660 0.4931 0.7501; 0.2660 0.4931 0.2501; 0.2340 0.2570 0.0001; 0.2340 0.2570 0.5001", "O": "0.8590 0.8602 0.8769; 0.8909 0.8601 0.6269; 0.8590 0.8602 0.3769; 0.8909 0.8601 0.1269; 0.9322 0.5931 0.8234; 0.8179 0.5931 0.5733; 0.9322 0.5931 0.3234; 0.8179 0.5931 0.0733; 0.8590 0.3602 0.8769; 0.8909 0.3601 0.6269; 0.8590 0.3602 0.3769; 0.8909 0.3601 0.1269; 0.9322 0.0931 0.8234; 0.8179 0.0931 0.5733; 0.9322 0.0931 0.3234; 0.8179 0.0931 0.0733; 0.6091 0.8898 0.8769; 0.6409 0.8899 0.6269; 0.6091 0.8898 0.3769; 0.6409 0.8899 0.1269; 0.6821 0.6569 0.8233; 0.5679 0.6569 0.5733; 0.6821 0.6569 0.3233; 0.5679 0.6569 0.0733; 0.6091 0.3898 0.8769; 0.6409 0.3899 0.6269; 0.6091 0.3898 0.3769; 0.6409 0.3899 0.1269; 0.6821 0.1569 0.8233; 0.5679 0.1569 0.5733; 0.6821 0.1569 0.3233; 0.5679 0.1569 0.0733; 0.3590 0.8602 0.8769; 0.3909 0.8601 0.6269; 0.3590 0.8602 0.3769; 0.3909 0.8601 0.1269; 0.4322 0.5931 0.8234; 0.3179 0.5931 0.5733; 0.4322 0.5931 0.3234; 0.3179 0.5931 0.0733; 0.3590 0.3602 0.8769; 0.3909 0.3601 0.6269; 0.3590 0.3602 0.3769; 0.3909 0.3601 0.1269; 0.4322 0.0931 0.8234; 0.3179 0.0931 0.5733; 0.4322 0.0931 0.3234; 0.3179 0.0931 0.0733; 0.1091 0.8898 0.8769; 0.1409 0.8899 0.6269; 0.1091 0.8898 0.3769; 0.1409 0.8899 0.1269; 0.1821 0.6569 0.8233; 0.0679 0.6569 0.5733; 0.1821 0.6569 0.3233; 0.0679 0.6569 0.0733; 0.1091 0.3898 0.8769; 0.1409 0.3899 0.6269; 0.1091 0.3898 0.3769; 0.1409 0.3899 0.1269; 0.1821 0.1569 0.8233; 0.0679 0.1569 0.5733; 0.1821 0.1569 0.3233; 0.0679 0.1569 0.0733"}}, "notes_on_the_results": {"doubts": ["The polar phase's softest strain has a modulus of 56 GPa in r²SCAN+rVV10, 35 GPa in r²SCAN, 50 GPa in PBEsol and 69 GPa in LDA, so the constants d that involve it are uncertain."]}, "run_times": ["one phase's search with PET-MAD, and its r²SCAN+rVV10 relaxations in our DFT code, 3 runs (96 atoms): 83 to 106 s each on 4 vCPUs (AMD EPYC).", "one phase's r²SCAN+rVV10 relaxations in our DFT code as a clamped film, with starts and steps from PET-MAD, 3 runs (96 atoms): 83 to 225 s each on 4 vCPUs (AMD EPYC).", "r²SCAN+rVV10 relaxations and responses to fields and strains, for 2 phases, in our DFT code (96 atoms): 4,305 s on 8 vCPUs (AMD EPYC).", "the phases relaxed again in r²SCAN, in our DFT code, with steps from PET-MAD (96 atoms): 204 s on 4 vCPUs (AMD EPYC).", "r²SCAN relaxations and responses to fields and strains, for 2 phases, in our DFT code (96 atoms): 2,391 s on 8 vCPUs (AMD EPYC).", "the phases relaxed again in PBEsol, in our DFT code, with steps from PET-MAD (96 atoms): 142 s on 4 vCPUs (AMD EPYC).", "PBEsol relaxations and responses to fields and strains, for 2 phases, in our DFT code (96 atoms): 2,588 s on 8 vCPUs (AMD EPYC).", "the phases relaxed again in LDA, in our DFT code, with steps from PET-MAD (96 atoms): 158 s on 4 vCPUs (AMD EPYC).", "LDA relaxations and responses to fields and strains, for 2 phases, in our DFT code (96 atoms): 1,968 s on 8 vCPUs (AMD EPYC).", "HSE06 single points in our DFT code, with a search for lower electronic states (96 atoms): 23 s on one H200."]}